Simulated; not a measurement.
{"formula": "Sr2NiPoO6", "space_group": "C2/m", "property": "electric field gradients and quadrupole couplings", "method": {"name": "r²SCAN+U (U = 2.4 eV on Ni)", "program": "our DFT code", "known_error": "In our tests on 74 crystals, none a known magnet or with a U, 83 quadrupole couplings lay typically 10% from the measured ones, but small ones can be far off, and in four salts with nearly degenerate d orbitals Fe's Mössbauer splittings were mostly 1.6 to 3 times too large."}, "notes": ["The gradients are for atoms at rest. Vzz is the tensor's principal value of largest size. A coupling is the size of eQVzz/h, for the isotope's tabulated quadrupole moment Q (Stone, IAEA, INDC(NDS)-0833, 2021). A site's number counts its element's sites in the structure's order.", "Spin–orbit coupling is left out, which can move the gradients at and beside Po. In our tests it moved some heavy elements' by next to nothing, and Bi's in Bi₂Se₃ by over half.", "The gradient at Ni is less sure than the known error says. In our repeats of gradients over 0.3 × 10²¹ V/m² that passed our other checks, our DFT code's and VASP's sizes differed by over a quarter at 17 of 48 sites of Ni and 12 of 44 of Ir, against 4% of all others.", "We haven't compared a gradient at Po with measurement, so the known error doesn't cover it.", "The gradients are those of the magnetic state, whose order, uneven filling of the orbitals or slight distortion can give a site a gradient or an asymmetry that the structure's symmetry forbids. Where it makes a site's atoms differ, the largest is given. An NQR line leaves out the hyperfine field of that order, which would split it.", "The remaining notes are on the crystal's structure and ground state.", "Nearly all the compounds of Po from which the hull is built are copies of like elements' compounds, so a missing competing phase is likelier than usual.", "In our tests on oxides of divalent Mn or Ni, the gap in r²SCAN with a U was mostly too narrow, by up to 1.8 eV.", "r²SCAN+U can choose the wrong magnetic order, or give one to a crystal that really has none."], "caution": "The crystal's structure or ground state is in some doubt; see the notes after the results.", "structure": {"cell": {"a": 9.896, "b": 5.69, "c": 5.775, "beta": 125.68}, "sites": [["Sr", "4i", 0.2513, 0, 0.7581], ["Ni", "2a", 0, 0, 0], ["Po", "2d", 0, 0.5, 0.5], ["O", "4i", 0.2513, 0, 0.3251], ["O", "8j", 0.0405, 0.2499, 0.788]], "relaxed_in": "r²SCAN+U (U = 2.4 eV on Ni)", "starting_structure": "a calculated one, made by putting other elements into a structure from the Materials Project or the Crystallography Open Database, with its cell estimated from like compounds, by learned potentials and a fit to DFT's volumes"}, "values": {"sites": {"Sr": {"Vzz_1e21_V_per_m2": -4.19, "asymmetry": 0.51, "isotope": "87Sr", "quadrupole_coupling_size_MHz": 30.9, "highest_NQR_line_MHz": 5.04}, "Ni": {"Vzz_1e21_V_per_m2": 0.159, "asymmetry": 0.57, "isotope": "61Ni", "quadrupole_coupling_size_MHz": 0.623, "highest_NQR_line_MHz": 0.328}, "Po": {"Vzz_1e21_V_per_m2": 1.84, "asymmetry": 0.41}, "O1": {"Vzz_1e21_V_per_m2": 12.8, "asymmetry": 0.01, "Vzz_axis": "towards a neighbouring Po", "isotope": "17O", "quadrupole_coupling_size_MHz": 7.89, "highest_NQR_line_MHz": 2.37}, "O2": {"Vzz_1e21_V_per_m2": 13.0, "asymmetry": 0.03, "Vzz_axis": "towards a neighbouring Po", "isotope": "17O", "quadrupole_coupling_size_MHz": 8.03, "highest_NQR_line_MHz": 2.41}}}, "ground_state": {"method": "r²SCAN+U", "program": "our DFT code", "energy_above_hull_meV_per_atom": 0, "magnetic_order": "antiferromagnetic"}, "notes_on_the_results": {"notes": ["By Löwdin's projections, O1's p orbital along the axis of Vzz holds 1.47 electrons, and the two across it 1.79 each on average; O2's p orbital along the axis of Vzz holds 1.47 electrons, and the two across it 1.79 each on average. These counts move charge from anions to cations, so they compare only between sites with like neighbours, and to about 0.03 electron. In our tests such counts followed large changes of a gradient, but not always those of about 10%.", "The remaining notes are on the crystal's structure and ground state.", "In its magnetic order, a distortion shifts atoms by up to 0.03 Å, which is averaged out in the structure that is given."]}, "run_times": {"this_property": ["Our DFT code, r²SCAN+U single point with electric field gradients (20 atoms, 150 k-points, spin-polarised): 42 s on 16 vCPUs (AMD EPYC).", "Our DFT code, r²SCAN+U single point (20 atoms, 150 k-points, spin-polarised): 78 s on 16 vCPUs (AMD EPYC).", "Together these used 32 vCPU-minutes."]}}